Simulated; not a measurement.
{"formula": "CaTa4O11", "space_group": "P6_322", "property": "a calculation that gave no result", "of": "the paramagnet's gap, local moments and mass enhancement, from its d electrons' repulsion", "method": {"name": "DFT+DMFT, starting from the crystal as relaxed in r²SCAN", "program": "Quantum ESPRESSO 7.5", "settings": {"double_counting": "following", "bands": "pbesol", "kelvin": 600, "anion_u": true}, "in_general": "Dynamical mean-field theory solves open d shells' density–density repulsion by quantum Monte Carlo, without magnetic order, spin–orbit coupling or correlations between atoms. It starts from DFT, with a fixed U lowering anions' p levels. U is from linear response (±0.5 eV), and J 70% of the atom's. Gaps are mostly within 1 eV of measurement (Fe₂O₃'s is nearly doubled), γ within about threefold. Some Mott insulators stay metallic. This calculation starts from PBEsol's bands. In our tests its gaps on r²SCAN's and PBEsol's bands differed by up to about 0.8 eV, either way. On r²SCAN's its γ was lower in 9 of 10 metals, typically by 15%, and so further below measurement in 8. On r²SCAN's bands over a third of the high-spin oxides of Mn, Fe and Co didn't settle, and so got no values. On PBEsol's, the fluoride MnF₂'s gap is 2 to 4 eV too narrow. Quantum ESPRESSO gives the bands and U. TRIQS gives the orbitals and lattice sums, and w2dynamics the Monte Carlo, which TRIQS repeats. Our own scripts run the loop, fit the self-energy, and derive gaps, masses and γ."}, "notes": ["Its times may leave out other runs that it had begun."], "structure": {"cell": {"a": 6.222, "c": 12.287}, "sites": [["Ca", "2c", "1/3", "2/3", 0.25], ["Ta", "2d", "1/3", "2/3", 0.75], ["Ta", "6g", 0.6414, 0, 0], ["O", "4f", "1/3", "2/3", 0.034], ["O", "6g", 0.2457, 0, 0], ["O", "12i", 0.0545, 0.4343, 0.6557]], "relaxed_in": "r²SCAN", "starting_structure": "a measured one from the Crystallography Open Database"}, "notes_on_the_results": {"notes": ["In PBEsol without spin, the d shells of Ta1 and Ta2 have under 0.25 states in the nearest 1.5 eV of the filled bands or of the empty ones. That is this method's cut-off, so it finds no open shell to correlate."]}, "run_times": {"this_calculation": ["Quantum ESPRESSO, PBEsol ground state with its orbital projections (32 atoms): 20 s on 16 vCPUs (Intel Xeon)."]}}